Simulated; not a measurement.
{"material": "amorphous SiO₂/largely crystalline HfO₂ with an oxide layer of 75% Sm and 25% Rb", "family": "dipole layers between amorphous silica and largely crystalline hafnia", "design": {"dopant": "Rb", "codopant": "Sm", "share": 75}, "added_cations_1e14_per_cm2": {"Rb": 1.81, "Sm": 5.44}, "method": "Learned potentials made this structure. NEP89 quenched the two films, and PET-MAD relaxed them, and then, with every mass set to 25 u, melted the middle of the stack at 5000 K, held it at 3200 K for 4.5 ps, cooled it to 1400 K in 9 ps and then to 100 K, and relaxed it. r²SCAN in our DFT code at 500 eV (PAW, Γ point, dipole correction) then relaxed it for up to 12 steps, towards 0.12 eV/Å. Atoms tagged 0 stayed where the potentials put them, and those tagged 2 moved as one body. The undoped stacks' and crystalline oxides' values were calculated beforehand in our DFT code, with the same PAW files. A threshold shift is the vacuum step of a blank, which is the same stack with a layer of HfO₂, less this stack's. The learned potential is poor for open 4f shells, so it melted Y in place of Sm, and only the DFT relaxation tells the two apart. There Sm is trivalent, with its 4f electrons held in the core, so their levels are left out of the gap.", "check_against_measurements": "This method missed its check: for six elements, differences between mean shifts were 0.32 V off, where 0.25 was allowed and predicting no change gives 0.44. That supports a large change's direction, and not its size. The other quantities are unchecked. No measured shift was compared for Rb. No measured shift was compared for Sm.", "limits": "There is no silicon channel, gate metal or fixed charge, and the layer was put at the interface by hand. The potentials have no explicit long-range electrostatics. PET-MAD's energies favour large dipoles more than r²SCAN's do, so it probably exaggerates differences between layers. The slab's free faces can set its gap. The melt's height is fixed by an assumed volume for each oxide, which the added thickness mostly repeats.", "note": "This is one small glass. Its step scatters from glass to glass by 0.6 to 1.2 V, depending on the layer, so only the mean of many is a prediction. A state's shares are as our DFT code divides it among the atoms, and another division would give other shares.", "caution": "Some of these results are doubtful; see the notes after them.", "zero_of_the_shifts": "The blank only adds HfO₂ to HfO₂, which should shift nothing, yet its vacuum step lies 0.26 ± 0.05 V from that of the stack with no layer, for an unknown cause. So the zero of these shifts is unsure by about that much, and those from the blank were mostly more negative than the measured ones.", "threshold_shift_of_all_cells_V": {"mean": -0.799, "standard_error": 0.088, "cells": 126, "mean_from_the_stack_with_no_layer": -0.53}, "r2SCAN": {"vacuum_step_hafnia_less_silica_eV": -0.898, "slab_gap_eV": 4.022, "highest_filled_state_shares": {"O": 0.95, "Si": 0.0, "Hf": 0.04, "Sm": 0.01, "Rb": 0.0}, "lowest_empty_state_shares": {"O": 0.6, "Si": 0.1, "Hf": 0.13, "Sm": 0.09, "Rb": 0.07}, "threshold_shift_V": -1.025, "largest_force_left_eV_per_angstrom": 0.119, "dopants": {"Rb": {"effective_coordination_number": 5.86, "oxygen_bond_angstrom": 2.927, "share_of_its_oxygens_on_Si": 0.77, "share_of_its_oxygens_on_Hf": 0.31}, "Sm": {"effective_coordination_number": 5.13, "oxygen_bond_angstrom": 2.316, "share_of_its_oxygens_on_Si": 0.27, "share_of_its_oxygens_on_Hf": 0.77}}, "Si_O_Si_bridges": 42, "oxygens_on_one_Si": 11, "O_O_bonds": 0}, "structure_from_the_learned_potentials": {"cell_angstrom": [10.5, 10.5, 29.0], "elements": "O O O O O Si O Si O O O O Si O Si O Si O Si O O O O Si O Si Si Si O Si O O O Si O Si Si O Si Si O O Si O O Si O Si O O O O O O O Si Si O O O O Si O O O O O O Si O O Si O O O O Hf O Hf Hf Hf Hf O O O O O O O Hf O O O O O O Hf O Hf Hf O O O O O O Hf O O O O Hf O Hf O O O Hf O Hf O O O O Hf O O O O O Hf Hf Hf O O Hf Hf O O Hf O Hf Hf Hf O Sm O O O O O O O Sm Sm O Sm O Rb Sm Rb Sm", "tags": "111010001010100110011111111010010001111111010010001100111010000001000010112111222221212221211121221211112122112121212222221122122212111112112112111111111111111111", "positions_angstrom": [[4.866, 1.053, 10.641], [2.499, 7.574, 9.716], [5.664, 4.86, 12.375], [7.817, 4.798, 7.942], [1.17, 5.717, 11.138], [1.522, 1.25, 6.191], [5.402, 3.393, 7.685], [4.64, 0.647, 6.322], [8.142, 9.473, 9.845], [2.52, 8.545, 5.371], [4.4, 4.66, 9.731], [1.077, 5.396, 6.672], [4.75, 10.497, 9.376], [9.558, 6.74, 7.903], [8.636, 4.002, 6.785], [9.22, 1.025, 8.838], [2.301, 6.884, 11.145], [3.071, 0.876, 6.077], [10.462, 2.067, 8.544], [0.294, 8.05, 16.447], [1.738, 8.053, 12.171], [9.424, 6.001, 12.63], [4.368, 1.165, 13.297], [10.112, 6.159, 11.215], [10.492, 1.64, 12.677], [0.283, 8.858, 11.774], [4.493, 7.269, 15.737], [1.106, 8.886, 6.088], [6.205, 0.788, 15.645], [4.436, 5.568, 5.69], [0.708, 10.421, 5.628], [0.444, 2.323, 10.086], [4.964, 9.688, 5.688], [10.241, 6.297, 6.483], [1.336, 2.779, 5.585], [7.024, 8.294, 10.179], [4.349, 4.709, 11.357], [8.501, 9.489, 7.076], [3.86, 1.645, 11.859], [8.663, 10.083, 8.457], [3.594, 6.111, 11.702], [9.38, 5.176, 10.122], [2.011, 4.146, 6.218], [10.13, 9.011, 13.22], [1.316, 8.785, 7.715], [4.153, 4.334, 8.169], [2.358, 1.162, 11.584], [5.995, 3.208, 6.16], [0.04, 7.7, 5.705], [4.352, 5.691, 7.31], [7.464, 6.9, 9.433], [0.397, 10.21, 10.898], [7.597, 3.036, 6.055], [9.241, 5.176, 5.816], [3.162, 10.098, 9.378], [0.778, 1.259, 11.334], [5.294, 4.883, 14.026], [9.753, 3.099, 7.526], [5.439, 6.513, 14.484], [5.626, 4.54, 5.296], [3.855, 8.33, 7.61], [4.02, 8.399, 5.98], [4.667, 7.1, 5.244], [5.421, 1.825, 5.556], [1.115, 1.322, 7.736], [5.67, 9.166, 9.69], [2.792, 3.655, 7.571], [5.012, 0.698, 7.906], [2.661, 8.774, 8.632], [3.067, 4.83, 5.176], [3.761, 3.265, 11.727], [8.626, 5.834, 8.871], [7.99, 8.161, 17.759], [3.794, 4.459, 14.29], [2.196, 2.073, 23.823], [10.134, 5.283, 17.654], [10.019, 4.591, 15.798], [9.147, 0.484, 20.109], [7.446, 8.471, 23.396], [2.194, 5.884, 22.301], [0.446, 8.472, 23.399], [0.446, 3.22, 23.398], [7.446, 6.998, 22.008], [7.797, 8.913, 14.68], [0.445, 9.722, 21.814], [5.419, 8.512, 16.207], [0.446, 1.749, 22.008], [5.697, 7.326, 23.822], [0.446, 4.472, 21.816], [4.114, 9.795, 19.571], [9.194, 9.765, 23.769], [0.343, 0.2, 17.986], [2.2, 0.116, 20.144], [3.404, 8.12, 18.401], [9.195, 2.073, 23.822], [9.237, 8.399, 19.967], [3.946, 8.47, 23.399], [7.445, 1.748, 22.008], [7.362, 2.455, 15.765], [5.695, 5.884, 22.3], [8.819, 0.81, 16.164], [2.154, 5.85, 20.211], [1.841, 0.047, 15.599], [10.448, 2.763, 18.83], [2.195, 7.324, 23.824], [9.657, 5.827, 19.989], [5.695, 0.635, 22.298], [9.196, 7.324, 23.824], [2.172, 4.881, 17.87], [9.121, 6.214, 15.144], [3.944, 4.47, 21.817], [0.666, 4.552, 19.498], [7.445, 9.721, 21.812], [2.724, 4.32, 15.984], [3.944, 9.72, 21.815], [7.842, 2.929, 17.553], [2.193, 9.766, 23.772], [2.195, 0.635, 22.299], [0.446, 6.998, 22.009], [9.196, 0.636, 22.297], [5.696, 2.075, 23.823], [5.695, 4.516, 23.774], [5.367, 0.819, 20.137], [2.547, 3.024, 19.664], [7.446, 3.22, 23.399], [3.946, 1.748, 22.009], [3.611, 2.605, 16.548], [3.945, 6.997, 22.012], [7.443, 4.471, 21.815], [2.193, 4.515, 23.775], [7.48, 9.324, 19.689], [9.196, 5.885, 22.299], [9.691, 7.182, 18.318], [5.69, 8.567, 19.757], [4.16, 5.958, 16.669], [3.543, 6.135, 18.766], [1.981, 8.999, 17.045], [9.195, 4.514, 23.772], [5.026, 5.172, 19.557], [7.19, 9.528, 16.389], [5.696, 9.766, 23.771], [0.344, 9.734, 19.802], [9.052, 1.419, 18.215], [3.946, 3.22, 23.4], [3.43, 0.07, 17.74], [4.551, 3.11, 20.086], [2.988, 7.93, 15.478], [9.026, 3.067, 14.813], [6.98, 8.041, 11.756], [6.388, 3.959, 14.756], [10.08, 7.74, 10.791], [0.945, 8.159, 18.773], [1.004, 2.939, 16.032], [3.998, 0.775, 15.474], [0.089, 1.211, 14.856], [1.199, 5.33, 15.007], [0.547, 7.354, 14.482], [7.375, 0.154, 18.219], [8.352, 3.4, 12.03], [1.938, 1.832, 18.004], [7.028, 0.127, 12.639], [7.686, 7.12, 13.639]]}, "structure_after_r2SCAN": {"cell_angstrom": [10.5, 10.5, 29.0], "elements": "O O O O O Si O Si O O O O Si O Si O Si O Si O O O O Si O Si Si Si O Si O O O Si O Si Si O Si Si O O Si O O Si O Si O O O O O O O Si Si O O O O Si O O O O O O Si O O Si O O O O Hf O Hf Hf Hf Hf O O O O O O O Hf O O O O O O Hf O Hf Hf O O O O O O Hf O O O O Hf O Hf O O O Hf O Hf O O O O Hf O O O O O Hf Hf Hf O O Hf Hf O O Hf O Hf Hf Hf O Sm O O O O O O O Sm Sm O Sm O Rb Sm Rb Sm", "tags": "111010001010100110011111111010010001111111010010001100111010000001000010112111222221212221211121221211112122112121212222221122122212111112112112111111111111111111", "positions_angstrom": [[4.868, 1.062, 10.595], [2.529, 7.544, 9.677], [5.621, 4.775, 12.361], [7.817, 4.798, 7.942], [1.16, 5.778, 11.142], [1.522, 1.25, 6.191], [5.402, 3.393, 7.685], [4.64, 0.647, 6.322], [8.11, 9.479, 9.879], [2.52, 8.545, 5.371], [4.423, 4.693, 9.71], [1.077, 5.396, 6.672], [4.746, 10.489, 9.362], [9.558, 6.74, 7.903], [8.636, 4.002, 6.785], [9.21, 1.06, 8.906], [2.325, 6.911, 11.129], [3.071, 0.876, 6.077], [10.462, 2.067, 8.544], [0.129, 7.921, 16.429], [1.81, 8.127, 12.104], [9.445, 6.095, 12.646], [4.441, 1.174, 13.219], [10.114, 6.247, 11.219], [10.41, 1.67, 12.509], [0.386, 8.971, 11.738], [4.378, 7.139, 15.687], [1.106, 8.886, 6.088], [6.22, 0.6, 15.487], [4.436, 5.568, 5.69], [0.708, 10.421, 5.628], [0.536, 2.389, 10.026], [4.964, 9.688, 5.688], [10.241, 6.297, 6.483], [1.336, 2.779, 5.585], [6.992, 8.278, 10.161], [4.32, 4.692, 11.328], [8.715, 9.478, 7.147], [3.868, 1.64, 11.813], [8.728, 10.083, 8.534], [3.593, 6.102, 11.692], [9.369, 5.243, 10.155], [2.011, 4.146, 6.218], [10.34, 9.304, 13.2], [1.316, 8.785, 7.715], [4.153, 4.334, 8.169], [2.356, 1.131, 11.622], [5.995, 3.208, 6.16], [0.04, 7.7, 5.705], [4.352, 5.691, 7.31], [7.459, 6.911, 9.39], [0.464, 10.247, 10.742], [7.597, 3.036, 6.055], [9.241, 5.176, 5.816], [3.156, 10.097, 9.373], [0.802, 1.291, 11.249], [5.17, 4.717, 13.997], [9.753, 3.099, 7.526], [5.233, 6.352, 14.418], [5.626, 4.54, 5.296], [3.855, 8.33, 7.61], [4.02, 8.399, 5.98], [4.667, 7.1, 5.244], [5.421, 1.825, 5.556], [1.115, 1.322, 7.736], [5.653, 9.153, 9.656], [2.792, 3.655, 7.571], [5.012, 0.698, 7.906], [2.661, 8.774, 8.632], [3.067, 4.83, 5.176], [3.7, 3.247, 11.613], [8.626, 5.834, 8.871], [7.863, 8.013, 17.694], [3.681, 4.247, 14.196], [2.08, 1.925, 23.737], [10.146, 5.151, 17.628], [9.946, 4.354, 15.81], [9.029, 0.344, 20.023], [7.329, 8.323, 23.31], [2.078, 5.737, 22.215], [0.329, 8.324, 23.313], [0.329, 3.073, 23.312], [7.33, 6.85, 21.922], [7.943, 8.697, 14.631], [0.328, 9.575, 21.728], [5.376, 8.387, 16.021], [0.33, 1.602, 21.923], [5.58, 7.178, 23.736], [0.33, 4.324, 21.73], [4.003, 9.603, 19.52], [9.077, 9.617, 23.684], [0.214, 0.007, 17.906], [2.077, -0.043, 20.047], [3.283, 7.947, 18.338], [9.078, 1.925, 23.736], [9.094, 8.257, 19.905], [3.83, 8.323, 23.314], [7.328, 1.6, 21.922], [7.312, 2.303, 15.656], [5.578, 5.736, 22.214], [8.731, 0.623, 16.098], [2.035, 5.711, 20.116], [1.761, -0.172, 15.566], [10.327, 2.613, 18.738], [2.079, 7.176, 23.739], [9.514, 5.656, 19.94], [5.578, 0.487, 22.212], [9.079, 7.176, 23.738], [2.166, 4.604, 17.816], [8.972, 5.923, 15.144], [3.827, 4.323, 21.731], [0.563, 4.382, 19.463], [7.328, 9.574, 21.727], [2.627, 4.114, 15.916], [3.827, 9.573, 21.729], [7.842, 2.821, 17.41], [2.076, 9.618, 23.687], [2.078, 0.488, 22.213], [0.329, 6.851, 21.923], [9.079, 0.488, 22.211], [5.579, 1.927, 23.737], [5.578, 4.368, 23.689], [5.296, 0.599, 20.056], [2.385, 2.886, 19.717], [7.329, 3.072, 23.313], [3.829, 1.601, 21.924], [3.594, 2.426, 16.48], [3.828, 6.849, 21.926], [7.327, 4.324, 21.729], [2.076, 4.368, 23.69], [7.339, 9.192, 19.609], [9.079, 5.737, 22.214], [9.551, 7.004, 18.304], [5.58, 8.382, 19.676], [4.084, 5.827, 16.621], [3.442, 5.975, 18.695], [1.854, 8.827, 17.013], [9.078, 4.366, 23.686], [4.948, 5.122, 19.535], [7.201, 9.385, 16.296], [5.579, 9.618, 23.686], [0.216, 9.562, 19.732], [8.969, 1.251, 18.134], [3.829, 3.072, 23.314], [3.365, -0.135, 17.688], [4.487, 2.965, 19.984], [2.883, 7.796, 15.444], [8.949, 2.875, 14.701], [6.908, 7.979, 11.723], [6.315, 3.857, 14.712], [10.092, 7.834, 10.839], [0.822, 7.971, 18.745], [0.955, 2.755, 15.932], [3.964, 0.525, 15.39], [-0.002, 0.888, 14.66], [1.09, 5.171, 15.014], [0.358, 7.222, 14.43], [7.258, 0.017, 18.112], [8.348, 3.402, 12.009], [1.864, 1.672, 17.956], [7.085, 0.047, 12.612], [7.464, 6.868, 13.649]]}, "notes_on_the_results": {"known_limit": "Where our DFT code holds a lanthanide's 4f shell in the core, it uses pslibrary's PAW files with an added f projector. That projector was set by agreement with VASP, so a repeat in VASP isn't wholly independent. "}, "run_times": ["melt and quench of 2 cells with the learned potential PET-MAD, 64 runs (162 atoms): 2,104 to 6,999 s each on 4 vCPUs (AMD EPYC, Intel Xeon).", "r²SCAN relaxation in our DFT code, 127 runs (162 atoms): 196 to 1,359 s each on 16 vCPUs (AMD EPYC, Intel Xeon).", "HSE06 single point in our DFT code, 4 runs (162 atoms): 490 to 1,117 s each on 16 vCPUs (AMD EPYC, Intel Xeon)."]}